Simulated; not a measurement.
{"formula": "RaCO3", "space_group": "Pnma", "property": "electric field gradients and quadrupole couplings", "method": {"name": "r²SCAN", "program": "dft", "known_error": "In our tests on 74 crystals, 83 quadrupole couplings of various elements lay typically 10% from the measured ones, and within 25% four times in five, though small ones can be far off."}, "notes": ["The gradients are for atoms at rest. Vzz is the tensor's principal value of largest size. A coupling is the size of eQVzz/h, for the isotope's tabulated quadrupole moment Q (Stone, IAEA, INDC(NDS)-0833, 2021). A site's number counts its element's sites in the structure's order.", "We haven't compared a gradient at Ra with measurement, so the known error doesn't cover it.", "The values leave out spin–orbit coupling.", "The remaining notes are on the crystal's structure and ground state.", "Nearly all the compounds of Ra from which the hull is built are copies of like elements' compounds, so a missing competing phase is likelier than usual.", "The gap in r²SCAN is typically 20 to 30% too narrow, by our tests."], "caution": "Some of these results are doubtful; see the notes after them.", "values": {"sites": {"Ra": {"Vzz_1e21_V_per_m2": 6.42, "asymmetry": 0.41}, "C": {"Vzz_1e21_V_per_m2": 3.05, "asymmetry": 0.0}, "O1": {"Vzz_1e21_V_per_m2": 11.7, "asymmetry": 0.99, "isotope": "17O", "quadrupole_coupling_size_MHz": 7.26, "highest_NQR_line_MHz": 1.92}, "O2": {"Vzz_1e21_V_per_m2": 11.7, "asymmetry": 0.99, "isotope": "17O", "quadrupole_coupling_size_MHz": 7.23, "highest_NQR_line_MHz": 1.92}}}, "structure": {"cell": {"a": 6.639, "b": 5.442, "c": 9.173}, "sites": [["Ra", "4c", 0.2462, 0.25, 0.0837], ["C", "4c", 0.0782, 0.25, 0.7446], ["O", "4c", 0.0842, 0.25, 0.604], ["O", "8d", 0.0783, 0.0446, 0.815]], "relaxed_in": "r²SCAN", "starting_structure": "a guess, made by putting other elements into another crystal's structure, with its cell estimated from like compounds, by learned potentials and a fit to DFT's volumes"}, "ground_state": {"method": "r²SCAN", "program": "dft", "energy_above_hull_meV_per_atom": 0, "magnetic_order": "none"}, "notes_on_the_results": {"notes": ["By Löwdin's projections, O1's p orbital along the axis of Vzz holds 1.42 electrons, and the two across it 1.72 each on average; O2's p orbital along the axis of Vzz holds 1.42 electrons, and the two across it 1.72 each on average. These counts move charge from anions to cations, so they compare only between sites with like neighbours, and to about 0.03 electron. In our tests such counts followed large changes of a gradient, but not always those of about 10%.", "Where the asymmetry is near 1, Vzz's sign and axis say little."]}, "run_times": {"this_property": ["r²SCAN single point with electric field gradients (20 atoms, 120 k-points): 49 s on 4 vCPUs (Intel Xeon).", "r²SCAN single point (20 atoms, 120 k-points): 54 s on 4 vCPUs (Intel Xeon).", "Together these used 6.9 vCPU-minutes."]}}